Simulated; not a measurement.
{"material": "amorphous Si₄₅Li₂₉La₁₇B₉ oxide", "family": "silicate glasses and oxynitrides", "design": {"base": "Si", "second": "B", "second_percent": 9, "third": "La", "third_percent": 17, "fourth": "Li", "fourth_percent": 29, "nitrogen": 0}, "nominal_atomic_percent": {"B": 3.7, "La": 6.98, "Li": 11.91, "O": 58.93, "Si": 18.48}, "method": "One cell of this glass, which learned potentials quenched from the melt and DFT then relaxed. One cell's values scatter about the glass's. Springs kept the hot anions from pairing. So fast a quench leaves more disorder than a real glass has, and the composition may really crystallise or unmix. VASP then calculated the cells in r²SCAN+rVV10 at one k-point, without spin. A cell counts as relaxed if no force is over 0.15 eV/Å. A learned potential proposes how the ions follow a strain or a field, and directions in which it slides are pinned. That can leave one cell's modulus a fifth too high. The moduli are Voigt's averages, an upper bound. Neighbours are counted within 1.32 times the cation's usual distance to its three nearest anions, and their means are over the cations. The mean bond length averages each kind of bond's median. The formation energy is from the elements' crystals and molecules, whose runs had their own cutoff and k-meshes, with no correction. The electrons' responses are plain r²SCAN's. The spectrum is of independent electrons on a finer mesh, with the empty bands raised by HSE06's shift. Tauc's line is fitted where α is 30,000 to 200,000 per cm, and no gap is given where it ends well below the cells' lowest transitions. The index is at 633 nm, from ε∞ in a finite field, with that spectrum's dispersion.", "check_against_measurements": {"summary": "Against measurements on dense films and bulk glasses of oxides and oxynitrides, this method's mean error, and its root-mean-square error in a change, were: density 1% low and 5% (45 cases); Young's modulus 18% low and 21% (29 cases); index 1% high and 3% (34 cases); dielectric constant κ 3% low and 37% (76 cases); Tauc gap 13% low and 23% (31 cases, and 1 with no value). Over amorphous materials of all sorts, they were 1% high and 2% for 50 bond lengths, and 1% high and 13% for 53 coordination numbers. No formation energy or thermal conductivity was compared.", "properties": {"density": {"bar": "met", "least_change_taken_as_resolved": "12%"}, "Young's modulus": {"bar": "missed, with an error in a change of 21% (23% among films), against a bar of 11% and 64% for predicting no change", "least_change_taken_as_resolved": "26%"}, "refractive index": {"bar": "missed, with an error in a change of 4.1% among films, against a bar of 3.5% and 19% for predicting no change", "least_change_taken_as_resolved": "7%"}, "dielectric constant κ": {"bar": "missed, with an error in a change of 37% (45% among films), against a bar of 15% and 90% for predicting no change", "least_change_taken_as_resolved": "57%"}, "Tauc gap": {"bar": "missed, with an error in a change of 23%, against a bar of 9% and 39% for predicting no change", "least_change_taken_as_resolved": "26%"}, "mean bond length": {"bar": "missed, with an error in a change of 2.7% among films, against a bar of 2% and 22% for predicting no change", "least_change_taken_as_resolved": "4%"}, "mean coordination number": {"bar": "missed, with an error in a change of 13% (15% among films), against a bar of 10% and 69% for predicting no change", "least_change_taken_as_resolved": "17%"}}}, "atoms_in_the_cell": {"B": 4, "La": 6, "Li": 12, "O": 57, "Si": 18}, "density_g_per_cm3": 3.237, "youngs_modulus_gpa": 67.865, "mean_coordination": 4.225, "mean_bond_length_angstrom": 1.903, "formation_energy_ev_per_atom": -2.971, "bulk_modulus_gpa": 53.389, "shear_modulus_gpa": 26.342, "failures": [], "structure_from_the_learned_potential": {"cubic_cell_side_angstrom": 10.682, "positions_angstrom": {"B": [[1.158, 0.492, 3.113], [0.394, 3.481, 4.542], [10.275, 7.297, 9.761], [9.152, 8.953, 2.308]], "La": [[10.474, 0.147, 10.641], [7.717, 0.169, 7.24], [3.702, 10.134, 4.288], [4.195, 2.419, 1.575], [7.816, 3.772, 4.419], [7.78, 5.986, 8.166]], "Li": [[5.98, 1.294, 9.813], [6.476, 8.623, 2.88], [7.893, 8.441, 0.097], [9.933, 4.314, 1.966], [1.887, 4.616, 1.808], [1.767, 7.656, 6.126], [2.416, 8.229, 10.647], [8.995, 0.207, 3.789], [7.612, 6.119, 2.523], [8.29, 8.483, 5.025], [9.448, 2.05, 2.332], [10.13, 6.764, 4.138]], "O": [[10.633, 0.596, 2.544], [1.962, 10.121, 10.66], [4.408, 8.307, 3.067], [4.844, 3.871, 7.358], [7.688, 1.574, 3.568], [9.94, 2.407, 8.459], [1.641, 3.93, 4.06], [4.671, 6.522, 7.448], [8.412, 2.452, 6.377], [6.081, 7.486, 9.718], [8.4, 4.056, 9.919], [10.075, 3.345, 3.651], [5.953, 7.657, 5.366], [9.081, 9.463, 1.045], [8.243, 6.644, 4.34], [0.105, 7.477, 8.475], [0.416, 5.665, 1.965], [4.186, 1.025, 10.542], [8.595, 8.172, 7.008], [0.259, 3.262, 5.901], [3.492, 8.477, 6.014], [2.715, 3.772, 0.264], [10.018, 2.453, 0.461], [6.301, 5.209, 0.053], [2.984, 0.123, 8.34], [3.586, 1.754, 6.418], [0.474, 8.973, 6.466], [9.749, 9.97, 8.514], [1.138, 0.849, 6.706], [8.074, 4.301, 1.881], [9.425, 4.734, 7.376], [5.798, 2.409, 5.231], [2.136, 7.741, 1.921], [2.388, 0.908, 2.72], [0.538, 7.558, 0.067], [3.168, 5.169, 5.828], [6.372, 2.658, 0.519], [5.621, 8.918, 7.594], [8.991, 7.051, 9.98], [6.266, 10.512, 5.213], [6.846, 7.454, 1.481], [4.307, 6.679, 0.969], [9.49, 0.026, 5.569], [5.903, 1.548, 7.817], [6.898, 5.315, 6.136], [2.796, 5.06, 8.53], [6.119, 5.443, 3.654], [1.23, 10.407, 4.379], [0.49, 4.354, 9.687], [3.202, 5.733, 3.185], [1.165, 6.509, 4.803], [6.766, 10.087, 9.578], [2.118, 2.563, 8.566], [8.291, 9.242, 3.288], [5.143, 0.934, 3.135], [10.229, 8.047, 2.585], [4.181, 9.147, 9.873]], "Si": [[2.243, 5.398, 4.51], [6.313, 1.105, 4.241], [10.012, 8.639, 7.628], [5.868, 6.713, 0.489], [6.729, 6.302, 4.862], [3.842, 5.131, 7.284], [5.095, 2.387, 6.738], [9.684, 3.205, 6.994], [2.068, 3.935, 9.479], [3.3, 10.544, 9.906], [3.594, 7.122, 2.382], [9.887, 3.347, 9.813], [0.596, 7.196, 1.673], [0.354, 10.46, 5.771], [5.671, 8.997, 9.226], [4.861, 7.895, 6.564], [2.423, 1.377, 7.51], [7.296, 3.968, 0.515]]}}, "structure_relaxed_by_dft": {"cubic_cell_side_angstrom": 10.684, "positions_angstrom": {"B": [[1.145, 0.494, 3.109], [0.412, 3.486, 4.544], [10.287, 7.277, 9.761], [9.146, 8.945, 2.312]], "La": [[10.468, 0.149, 10.662], [7.702, 0.159, 7.234], [3.691, 10.14, 4.293], [4.182, 2.377, 1.542], [7.858, 3.776, 4.443], [7.763, 5.975, 8.17]], "Li": [[5.983, 1.3, 9.802], [6.467, 8.657, 2.872], [7.899, 8.437, 0.076], [9.959, 4.289, 1.94], [1.899, 4.596, 1.871], [1.77, 7.66, 6.167], [2.411, 8.216, 10.636], [8.992, 0.208, 3.787], [7.639, 6.116, 2.514], [8.268, 8.469, 5.041], [9.411, 2.055, 2.329], [10.125, 6.776, 4.15]], "O": [[10.619, 0.59, 2.541], [1.951, 10.117, 10.644], [4.418, 8.333, 3.064], [4.847, 3.875, 7.372], [7.685, 1.59, 3.56], [9.96, 2.403, 8.466], [1.661, 3.946, 4.069], [4.691, 6.534, 7.456], [8.426, 2.431, 6.385], [6.094, 7.493, 9.721], [8.4, 4.045, 9.913], [10.099, 3.342, 3.647], [5.967, 7.654, 5.36], [9.079, 9.453, 1.046], [8.245, 6.614, 4.344], [0.115, 7.483, 8.476], [0.43, 5.659, 1.977], [4.188, 1.001, 10.508], [8.595, 8.169, 7.013], [0.267, 3.263, 5.903], [3.5, 8.475, 6.0], [2.695, 3.772, 0.275], [10.031, 2.464, 0.464], [6.322, 5.219, 0.043], [2.976, 0.119, 8.312], [3.585, 1.769, 6.408], [0.477, 8.991, 6.477], [9.742, 9.971, 8.53], [1.121, 0.873, 6.708], [8.085, 4.293, 1.88], [9.41, 4.724, 7.364], [5.815, 2.424, 5.24], [2.139, 7.755, 1.925], [2.376, 0.913, 2.709], [0.542, 7.544, 0.072], [3.171, 5.187, 5.849], [6.372, 2.661, 0.515], [5.631, 8.927, 7.585], [8.999, 7.022, 9.973], [6.266, 10.52, 5.212], [6.853, 7.459, 1.486], [4.312, 6.682, 0.974], [9.483, 0.025, 5.568], [5.904, 1.547, 7.818], [6.886, 5.306, 6.136], [2.81, 5.077, 8.551], [6.112, 5.426, 3.646], [1.225, 10.427, 4.384], [0.486, 4.372, 9.676], [3.21, 5.773, 3.217], [1.156, 6.52, 4.826], [6.764, 10.093, 9.578], [2.12, 2.571, 8.572], [8.286, 9.232, 3.296], [5.13, 0.947, 3.151], [10.23, 8.043, 2.588], [4.171, 9.13, 9.85]], "Si": [[2.248, 5.418, 4.533], [6.312, 1.12, 4.244], [10.012, 8.643, 7.635], [5.876, 6.716, 0.49], [6.72, 6.286, 4.855], [3.853, 5.145, 7.301], [5.097, 2.397, 6.74], [9.698, 3.193, 7.001], [2.068, 3.95, 9.482], [3.289, 10.526, 9.877], [3.601, 7.141, 2.387], [9.896, 3.355, 9.813], [0.6, 7.193, 1.68], [0.348, 10.474, 5.774], [5.672, 8.997, 9.219], [4.874, 7.898, 6.557], [2.419, 1.391, 7.502], [7.3, 3.968, 0.513]]}}, "run_times": ["melt and quench on the learned potential PET-MAD-S 1.6 (with VASP's single points, to correct its pressure), 6 runs (97 to 104 atoms): 6,857 to 7,786 s each on 4 vCPUs (AMD EPYC).", "r²SCAN+rVV10 relaxation in VASP, 6 runs (97 to 104 atoms): 276 to 689 s each on 16 vCPUs (AMD EPYC, Intel Xeon).", "r²SCAN response to a field in VASP, 4 runs (98 to 104 atoms): 1,065 to 2,296 s each on 16 vCPUs (AMD EPYC, Intel Xeon).", "r²SCAN+rVV10 force constants in VASP, 4 runs (98 to 104 atoms): 518 to 803 s each on 16 vCPUs (AMD EPYC, Intel Xeon).", "r²SCAN+rVV10 elastic constants in VASP, 5 runs (97 to 104 atoms): 1,026 to 1,355 s each on 16 vCPUs (AMD EPYC, Intel Xeon).", "HSE06 levels in VASP, 4 runs (98 to 104 atoms): 147 to 265 s each on 16 vCPUs (AMD EPYC, Intel Xeon).", "r²SCAN optical spectrum in VASP, 4 runs (98 to 104 atoms): 458 to 1,405 s each on 16 vCPUs (AMD EPYC, Intel Xeon).", "r²SCAN response to a field in VASP (again, by damped steps, as the Born charges had missed their sum rule), 2 runs (98 to 104 atoms): 2,049 to 2,329 s each on 16 vCPUs (AMD EPYC).", "r²SCAN+rVV10 elastic constants in VASP, with no result: 1,503 s on 16 vCPUs (AMD EPYC)."]}